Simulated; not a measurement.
{"formula": "Sc2ZrRh3", "space_group": "Cmmm", "property": "plasma frequency and Fermi velocity", "method": {"name": "r²SCAN", "program": "The DFT code and BoltzTraP2 26.3.1", "known_error": "In our tests on 28 metals, its plasma frequencies missed the measured ones by 13% in the median and were mostly too high, most of all in the magnets Fe and FeSn, at 1.7 and 2.6 times the measured."}, "notes": ["BoltzTraP2 interpolated the bands from 2268 irreducible k-points. The sums over the Fermi surface are at 300 K, without spin–orbit coupling. The plasma frequency is Drude's, unscreened. All electrons are taken to have one mean free path λ, which isn't calculated. Correlations that make electrons heavier are left out."], "values": {"plasma_frequency_eV": 5.04, "rms_fermi_velocity_1e5_m_per_s": 4.91, "resistivity_times_mean_free_path_1e-16_ohm_m2": 10.4, "lowest_plasma_frequency_eV": 4.47, "highest_plasma_frequency_eV": 5.55, "resistivity_times_mean_free_path_along_best_axis_1e-16_ohm_m2": 8.93, "resistivity_times_mean_free_path_along_worst_axis_1e-16_ohm_m2": 11.7}, "structure": {"cell": {"a": 4.587, "b": 13.765, "c": 3.23}, "sites": [["Sc", "4i", 0, 0.3311, 0], ["Zr", "2a", 0, 0, 0], ["Rh", "2c", 0.5, 0, 0.5], ["Rh", "4j", 0, 0.1646, 0.5]], "relaxed_in": "r²SCAN", "starting_structure": "a calculated one from the Alexandria database"}, "ground_state": {"method": "r²SCAN", "program": "dft", "energy_above_hull_meV_per_atom": 21, "magnetic_order": "none"}, "notes_on_the_results": {"notes": ["The plasma frequency is 5.55 eV along a, 5.04 along b and 4.47 along c, with a root mean square of 5.04. On their own k-mesh, these sums have 0.68 states per eV and atom at the Fermi level.", "The resistivity times λ is 8.93 × 10⁻¹⁶ Ω m² along a, 11.1 along b and 11.7 along c, with a harmonic mean of 10.4."]}, "run_times": {"this_property": ["r²SCAN single point with band energies (6 atoms, 432 k-points, bands at 132 k-points): 18 s on 4 vCPUs (AMD EPYC).", "r²SCAN single point with band energies, 7 runs (6 atoms, 432 k-points): from 6 s (bands at 336 k-points) to 14 s (bands at 822 k-points) on 16 vCPUs (AMD EPYC), summing to 74 s.", "BoltzTraP2, band interpolation and Boltzmann transport, 4 runs (6 atoms, 7 bands): from 6 s (132 irreducible k-points) to 27 s (2,268 irreducible k-points) on 4 vCPUs (AMD EPYC), summing to 49 s.", "Together these used 24 vCPU-minutes."]}}